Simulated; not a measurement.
{"formula": "SrZnCl4", "space_group": "I4_1/a", "property": "Bader charges", "method": {"name": "r²SCAN+rVV10, with Bader's analysis of the density", "program": "our DFT code", "known_error": "In our tests on over 100 crystals, our DFT code's and VASP's mean charges of an element differed by 0.01 e in the median, and by about 0.3 e at most, in perchlorates, where our DFT code's match a calculation with all the electrons."}, "notes": ["A Bader charge is not an oxidation state: in a salt it's usually smaller, and in an alloy it also counts how the atoms share the space.", "Our own script averages the atoms' charges, and gives any maximum of the density on a bond between two like atoms of a non-metal or metalloid to those atoms.", "The remaining notes are on the crystal's structure and ground state.", "The gap of a halide in r²SCAN+rVV10 is typically 25 to 35% too narrow, by our tests."], "caution": "The crystal's structure or ground state is in some doubt; see the notes after the results.", "values": {"mean_charges_e": {"Sr": 1.65, "Zn": 1.21, "Cl": -0.72}, "mean_basin_volumes_Å3": {"Sr": 18.3, "Zn": 11.7, "Cl": 29.8}}, "structure": {"origin_choice": 2, "cell": {"a": 6.468, "c": 14.276}, "sites": [["Sr", "4a", 0, 0.25, 0.125], ["Zn", "4b", 0, 0.25, 0.625], ["Cl", "16f", 0.1572, 0.0078, 0.2927]], "relaxed_in": "r²SCAN+rVV10", "starting_structure": "a calculated one from the Materials Project"}, "ground_state": {"method": "r²SCAN+rVV10", "program": "our DFT code", "energy_above_hull_meV_per_atom": 0, "magnetic_order": "none"}, "notes_on_the_results": {"notes": ["The remaining notes are on the crystal's structure and ground state.", "Only estimates put some other structures of this formula higher, so one may still be lower. They rest partly on a stored DFT result in our DFT code's r²SCAN, shifted by a fit to the scale of our DFT code's r²SCAN+rVV10, and partly on a structure that a learned potential relaxed, and DFT didn't."]}, "run_times": {"this_property": ["Our DFT code, r²SCAN+rVV10 single point with Bader charges (12 atoms, 128 k-points): 27 s on 4 vCPUs (AMD EPYC)."]}}